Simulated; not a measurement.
{"series": "Mn on Ge in SiGe", "what_changes": "the dopant's concentration, and with it the shape of its ordered array", "about": "These values are gathered from the members' own records, and the series may have further members that aren't given here. A pair of members is compared in the methods that have both. The methods disagree on it if two put it in opposite orders, each by more than any stated margin, and it's otherwise too close to tell if one is within that margin. Signs are counted likewise. A percentage is null where the mean size is within the margin. Agreement between methods doesn't show that they're right.", "quantities": [{"quantity": "the lattice's mean linear strain over the dopants' density, in Å³", "methods_and_checks": ["r²SCAN in VASP 6.6.1 (our patched build): the stress of an ordered supercell, relaxed at the undoped lattice, over the host's stiffness. Against measured lattices, for 17 dopants in Si, Ge, diamond, GaAs, GaSb and two oxides, the median error in the strain over the dopants' density was 0.25 Å³, or 9%, with every sign right, which passed our check. In those oxides, Nb's in SrTiO₃ was 1% too large, and Sn's in In₂O₃ 37% too small. It has no layered host."], "members": [{"member": "1.56% of the Ge sites (3.7×10²⁰ cm⁻³)", "note": "In r²SCAN, TASK and LAK it has a moment. In r²SCAN, TASK and LAK its carriers are neither clearly free nor clearly bound. In r²SCAN, TASK and LAK a band edge isn't well defined.", "r²SCAN": 0.65}, {"member": "3.12% of the Ge sites (7.3×10²⁰ cm⁻³)", "note": "In HSE06, r²SCAN, TASK and LAK it has a moment. In r²SCAN, TASK and LAK its carriers are neither clearly free nor clearly bound. In HSE06, r²SCAN, TASK and LAK a band edge isn't well defined.", "r²SCAN": 0.6}, {"member": "6.25% of the Ge sites (1.5×10²¹ cm⁻³)", "note": "In HSE06, r²SCAN, TASK and LAK it has a moment. In HSE06, r²SCAN, TASK and LAK its carriers are neither clearly free nor clearly bound. In HSE06, r²SCAN, TASK and LAK a band edge isn't well defined.", "r²SCAN": 0.6}]}]}